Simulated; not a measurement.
{"formula": "URhIn", "space_group": "P-62m", "property": "altermagnetism and spin splitting", "method": {"name": "r²SCAN", "program": "dft", "known_error": "Its classing of a given order agreed with a second analysis for all 137 antiferromagnets in our tests, so it is as sure as the calculated order and structure."}, "notes": ["These values belong to the calculated collinear order, which may well not be the real one, and another order would have others.", "The values leave out spin–orbit coupling.", "The remaining notes are on the crystal's structure and ground state.", "A partly filled 5f shell has several states in r²SCAN, and a calculation can end in one that is up to 0.1 eV per atom above the lowest, with another gap and another ranking of the magnetic orders. In our tests, r²SCAN's volumes for metals with moments on uranium ran from 4% too small to 7% too large.", "The moments on uranium are the spins alone, without the orbital moment, which opposes the spin and is usually as large or larger. The real moments on uranium, and their order, may be quite different, and in many such metals they vanish.", "DFT can miss strong correlation in the 5f bands of uranium, so the real states at the Fermi level may be quite different.", "r²SCAN can give a metal moments that are too large, or that the real one lacks, and can choose the wrong order."], "caution": "The crystal's structure or ground state is in some doubt; see the notes after the results.", "structure": {"cell": {"a": 7.492, "c": 3.949}, "sites": [["U", "3f", 0.4144, 0, 0], ["Rh", "1a", 0, 0, 0], ["Rh", "2d", "1/3", "2/3", 0.5], ["In", "3g", 0.749, 0, 0.5]], "relaxed_in": "r²SCAN", "starting_structure": "a calculated one from the Materials Project"}, "values": {"is_altermagnet": false, "largest_spin_moment_within_a_sphere_μB": 2.27}, "ground_state": {"method": "r²SCAN", "program": "dft", "energy_above_hull_meV_per_atom": 20, "magnetic_order": "antiferromagnetic"}, "notes_on_the_results": {"notes": ["In the calculated order, spins are opposed in 2/3 of the U–U pairs at 3.91 Å and in all at 3.95 Å. The real crystal's pattern can be another.", "It isn't an altermagnet, since a translation takes one spin's atoms to the other's, which makes the two spins' bands the same at every k-point. None of the orders that were searched is one.", "The remaining notes are on the crystal's structure and ground state.", "In its magnetic order, a distortion strains the crystal by up to 0.3% and shifts atoms by up to 0.04 Å, which is averaged out in the structure that is given."]}}